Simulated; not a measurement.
{"material": "V₂H on SiGe(001)", "family": "metallic compounds on silicon and germanium", "design": {"semiconductor": "SiGe", "face": "(001)", "contact": "V2H"}, "name": "V₂H on SiGe(001)", "semiconductor": "SiGe", "semiconductor_face": "(001)", "contact": "V2H", "contact_structure": "relaxed from COD 2300580", "contact_space_group": "C2/m", "spin": "none, so any magnetic order is left out", "terminating_element": null, "segregated_element": null, "method": "Periodic cells of alternating semiconductor and contact, each with two interfaces and its own orientation of the contact, which takes the strain. The learned potential PET-MAD chose each cell's endings and arrangement. Our DFT code then relaxed all but the semiconductor's middle in r²SCAN (PAW, 480 eV). A barrier joins r²SCAN's Fermi level to the bulk's HSE06 band edges through the electrostatic potential in that middle, with spin–orbit coupling in the valence edge. It and the interface energy are means of the cell's two interfaces. The interface energy is against the bulk semiconductor and the strained contact, whose strain energy is the learned potential's, at the chemical potentials given, which are in the middle of any range that is left free, and against the pure element for any added atoms. That with no reservoir has each cell at the potentials that favour it least, of those that the two crystals allow. A relaxation has settled once its forces are under 0.12 eV/Å and the next step promises under 0.03 eV, or once they are under 0.35 eV/Å and two steps have gained under 0.03 eV.", "check_against_measurements": {"summary": "This method failed its comparison with measurements on such contacts. Against published barriers of 12 compound contacts on Si and Ge, half of them sputtered nitrides and most with one reading, it was 0.30 eV off (root mean square). The difference between two contacts was 0.36 eV off, which is worse than the 0.26 eV of predicting none, and had the right sign in only 7 of 18 pairs that differ by 0.2 eV or more. Three of the nitrides, including the worst miss, had an amorphous layer at the interface, which the calculation lacks, but it fails without them too. SiGe and interface energies are unchecked. So these values are this method's, and aren't known to be a real contact's.", "properties": {}}, "notes": ["every interface is clean and at 0 K; the search lets the outer 3 to 4 Å of each crystal mix, which for a reactive metal can take up most or all of the contact, as that may be only 11 Å thick", "the search is short and can miss the lowest arrangement, and the barriers have no image lowering or band bending", "the k-mesh is shifted to leave out the zone's centre, so states at a band's very edge aren't sampled; a negative barrier means that the Fermi level lies in the band, and its size is rough", "VASP supplied the band edges' small steps from the k-mesh to the true extrema, and the spin–orbit shift", "SiGe is an ordered crystal, which stands for the alloy with equal parts"], "caution": "Some of these results are doubtful; see the notes after them.", "electron_barrier_eV": 0.61, "hole_barrier_eV": 0.42, "hse06_band_gap_eV": 1.03, "interface_energy_J_per_m2": 0.8, "interface_energy_with_no_reservoir_J_per_m2": 0.86, "values_are": "means over the cells", "cells_without_a_result": 0, "barrier_standard_error_eV": 0.08, "barrier_standard_error_is": "from the 0.14 eV by which such a contact's cells usually scatter", "chemical_potentials_against_the_elements_eV": {"Si": 0.01, "Ge": 0.01, "V": -0.13, "H": -0.28}, "cells": [{"contact_face": "(110)", "contact_strains_percent": [0.5, -1.8], "area_angstrom2": 92.2, "formula": "H40Ge48Si49V83", "electron_barrier_eV": 0.61, "hole_barrier_eV": 0.43, "interface_energy_J_per_m2": 0.58, "depth_of_the_deepest_atom_whose_bonding_differs_from_the_bulks_angstrom": 4.1, "k_mesh": [4, 4, 1], "largest_force_eV_per_angstrom": 0.083, "relaxation_settled": true, "thickest_mixed_layer_angstrom": 0.6, "contact_atoms": 123, "contact_atoms_over_3.6_angstrom_from_the_semiconductors": 72, "structure_from_the_learned_potential": {"lattice_angstrom": [[3.921, 7.841, 0.0], [-7.841, 7.841, 0.0], [3.924, -1.215, 34.718]], "species": ["H", "H", "H", "H", "H", "H", "H", "H", "V", "V", "V", "V", "V", "V", "V", "V", "V", "V", "V", "V", "H", "V", "V", "V", "H", "H", "V", "H", "H", "H", "H", "H", "V", "V", "V", "V", "V", "V", "V", "V", "Ge", "Ge", "Ge", "Ge", "V", "Ge", "V", "Si", "Si", "Si", "Si", "Ge", "Si", "Si", "Ge", "Ge", "Ge", "Ge", "Ge", "Ge", "Si", "Si", "Si", "Si", "Si", "Si", "Ge", "Ge", "Ge", "Ge", "Ge", "Ge", "Si", "Si", "Si", "Si", "Si", "Si", "Ge", "Ge", "Ge", "Ge", "Ge", "Ge", "Si", "Si", "Si", "Si", "Si", "Si", "Ge", "Ge", "Ge", "Ge", "Ge", "Ge", "Si", "Si", "Si", "Si", "Si", "Si", "Ge", "Ge", "Ge", "Ge", "Ge", "Ge", "Si", "Si", "Si", "Si", "Si", "Si", "Ge", "Ge", "Ge", "Ge", "Ge", "Ge", "Si", "Si", "Si", "Si", "Si", "Si", "Ge", "Ge", "Ge", "Ge", "Ge", "Ge", "V", "Si", "Si", "Si", "Si", "Si", "Si", "Si", "V", "V", "V", "V", "V", "V", "V", "V", "H", "H", "V", "H", "H", "V", "V", "V", "V", "V", "V", "V", "H", "H", "H", "H", "V", "V", "V", "V", "V", "V", "V", "V", "H", "H", "H", "H", "H", "H", "H", "H", "V", "V", "V", "V", "V", "V", "V", "V", "V", "V", "V", "V", "V", "V", "V", "V", "H", "H", "H", "H", "H", "H", "H", "H", "V", "V", "V", "V", "V", "V", "V", "V", "V", "V", "V", "V", "V", "V", "V", "V"], "cartesian_positions_angstrom": [[1.721, 5.768, -15.364], [-1.244, 11.734, -15.207], [-5.786, 8.923, -15.179], [-4.04, 12.585, -14.503], [-0.771, 2.022, -14.512], [-1.257, 6.905, -14.369], [-3.683, 7.835, -14.293], [0.648, 10.855, -14.278], [0.882, 2.619, -14.26], [0.364, 7.544, -14.182], [-2.557, 13.448, -14.126], [-1.61, 3.608, -14.163], [2.799, 6.512, -14.184], [-4.507, 9.489, -14.089], [-2.083, 8.55, -14.059], [-4.062, 4.63, -14.035], [2.84, 8.687, -13.148], [-4.455, 11.638, -12.981], [0.416, 9.675, -12.93], [-1.482, 5.787, -12.95], [-7.262, 9.382, -12.919], [-6.489, 7.723, -12.902], [-4.013, 6.837, -12.827], [0.939, 4.745, -12.873], [-2.734, 12.272, -12.832], [0.26, 6.395, -12.852], [-1.992, 10.627, -12.733], [-5.26, 13.251, -12.799], [-2.303, 7.356, -12.706], [-4.908, 8.584, -12.555], [-2.206, 2.984, -12.519], [-0.689, 11.825, -12.317], [-6.141, 10.007, -11.661], [-1.762, 13.158, -11.583], [-0.681, 3.152, -11.682], [-3.007, 4.337, -11.583], [1.211, 7.206, -11.565], [-4.277, 13.93, -11.521], [-3.662, 9.086, -11.336], [-1.341, 8.075, -11.454], [-0.352, 0.571, -10.856], [-3.517, 11.514, -10.692], [-0.496, 5.491, -10.612], [0.267, 9.772, -10.421], [1.756, 4.264, -10.426], [-3.713, 6.572, -10.363], [-5.884, 7.66, -10.266], [0.377, 2.433, -9.506], [-1.983, 9.607, -9.327], [-2.857, 13.526, -9.161], [2.584, 6.138, -9.083], [-5.003, 9.822, -9.101], [-1.851, 2.098, -8.88], [-2.032, 5.881, -8.879], [-2.066, 11.636, -7.792], [1.95, 4.057, -7.735], [-5.835, 7.727, -7.699], [2.06, 7.916, -7.567], [-1.908, 7.886, -7.605], [-2.056, 3.979, -7.465], [0.091, 0.02, -6.221], [-0.001, 3.936, -6.247], [0.049, 7.838, -6.248], [-4.073, 3.929, -6.251], [-3.898, 7.824, -6.256], [-3.943, 11.742, -6.279], [0.0, 1.96, -4.852], [0.0, 5.881, -4.852], [0.0, 9.802, -4.852], [-3.921, 5.881, -4.852], [-3.921, 9.802, -4.852], [-3.921, 13.722, -4.852], [-1.96, 13.722, -3.465], [-5.881, 9.802, -3.465], [1.96, 5.881, -3.465], [1.96, 9.802, -3.465], [-1.96, 5.881, -3.465], [-1.96, 9.802, -3.465], [-5.881, 7.841, -2.079], [1.96, 3.921, -2.079], [1.96, 7.841, -2.079], [-1.96, 3.921, -2.079], [-1.96, 7.841, -2.079], [-1.96, 11.762, -2.079], [-3.921, 3.921, -0.693], [-3.921, 7.841, -0.693], [-3.921, 11.762, -0.693], [0.0, 0.0, -0.693], [0.0, 3.921, -0.693], [0.0, 7.841, -0.693], [-3.921, 5.881, 0.693], [-3.921, 9.802, 0.693], [-3.921, 13.722, 0.693], [0.0, 1.96, 0.693], [0.0, 5.881, 0.693], [0.0, 9.802, 0.693], [1.96, 9.802, 2.079], [-1.96, 5.881, 2.079], [-1.96, 9.802, 2.079], [-5.881, 5.881, 2.079], [-5.881, 9.802, 2.079], [1.96, 5.881, 2.079], [-1.96, 3.921, 3.465], [-1.96, 7.841, 3.465], [-1.96, 11.762, 3.465], [-5.881, 7.841, 3.465], [1.96, 3.921, 3.465], [1.96, 7.841, 3.465], [0.0, 0.0, 4.852], [0.0, 3.921, 4.852], [0.0, 7.841, 4.852], [-3.921, 3.921, 4.852], [-3.921, 7.841, 4.852], [-3.921, 11.762, 4.852], [0.071, 1.964, 6.291], [0.052, 5.883, 6.232], [-0.042, 9.783, 6.249], [-3.982, 5.862, 6.245], [-3.947, 9.821, 6.17], [-3.876, 13.728, 6.282], [-1.964, 5.868, 7.509], [1.954, 9.795, 7.572], [1.999, 5.888, 7.656], [-2.068, 9.77, 7.612], [-5.758, 9.837, 7.73], [-1.959, 13.657, 7.814], [-2.247, 3.938, 8.811], [-2.528, 7.745, 8.85], [2.083, 7.886, 8.988], [-5.428, 11.848, 9.127], [-5.11, 7.931, 9.118], [-2.332, 11.533, 9.203], [-2.029, 13.71, 10.368], [-3.761, 4.69, 10.629], [1.061, 2.611, 10.729], [-4.368, 14.556, 10.741], [-1.027, 3.798, 10.798], [-1.492, 8.677, 10.838], [0.72, 7.532, 10.881], [-4.2, 9.664, 10.864], [-3.886, 12.048, 11.304], [-3.529, 7.12, 11.424], [1.342, 5.023, 11.535], [-6.023, 8.063, 11.62], [-1.098, 6.109, 11.724], [0.809, 10.002, 11.685], [-0.699, 1.178, 11.728], [-1.516, 10.972, 11.662], [-5.234, 12.02, 12.495], [-2.947, 12.608, 12.746], [-5.211, 5.428, 12.769], [0.535, 1.773, 12.88], [-1.922, 2.734, 12.876], [-2.744, 4.418, 12.864], [-5.626, 10.332, 12.941], [-3.142, 9.358, 12.969], [-0.239, 3.419, 13.042], [1.776, 7.411, 13.043], [-3.655, 14.278, 13.04], [-0.712, 8.351, 13.06], [-3.592, 7.639, 13.119], [1.367, 5.705, 13.18], [-3.817, 5.493, 13.834], [-1.348, 4.53, 13.932], [-0.092, 5.697, 14.201], [-5.087, 7.599, 14.124], [-0.694, 10.569, 14.148], [-3.069, 11.511, 14.153], [2.379, 4.669, 14.221], [-2.565, 6.665, 14.225], [1.726, 9.562, 14.291], [0.313, 0.735, 14.306], [-5.859, 9.209, 14.312], [-0.955, 7.263, 14.448], [-0.936, 2.383, 15.343], [-3.359, 3.286, 15.279], [-2.006, 12.228, 15.341], [-3.931, 8.273, 15.273], [-4.474, 13.292, 15.445], [0.891, 6.473, 15.467], [2.571, 7.051, 15.544], [0.675, 3.127, 15.539], [-1.791, 4.078, 15.584], [0.108, 8.073, 15.569], [-4.275, 5.015, 15.47], [-2.334, 8.995, 15.474], [-2.801, 13.874, 15.447], [-4.78, 9.946, 15.51], [-6.685, 8.209, 16.781], [-4.694, 12.113, 16.739], [0.715, 5.289, 16.782], [-1.286, 1.404, 16.838], [-1.754, 6.252, 16.713], [0.152, 10.215, 16.8], [-4.199, 7.195, 16.687], [-2.292, 11.113, 16.726], [0.388, 1.999, 16.909], [1.75, 6.106, 17.966], [-0.588, 6.958, 17.832], [-2.177, 3.114, 17.051], [-3.155, 7.989, 17.862], [-0.762, 11.97, 16.998], [-5.049, 8.817, 16.897], [-3.65, 12.917, 17.918], [-4.428, 14.538, 18.024], [-6.398, 10.601, 18.099], [-0.957, 3.764, 18.126], [0.98, 7.73, 18.084], [-3.396, 4.694, 18.065], [-1.491, 8.604, 17.986], [-5.882, 5.64, 17.947], [-3.981, 9.607, 18.047], [-5.855, 7.826, 19.171], [-3.86, 11.773, 19.285], [1.51, 4.928, 19.282], [-0.437, 1.025, 19.304], [-0.933, 5.94, 19.291], [1.047, 9.838, 19.346], [-3.378, 6.825, 19.217], [-1.425, 10.756, 19.229]]}, "structure_relaxed_in_r2scan": {"lattice_angstrom": [[3.921, 7.841, 0.0], [-7.841, 7.841, 0.0], [4.068, -1.178, 34.692]], "species": ["H", "H", "H", "H", "H", "H", "H", "H", "V", "V", "V", "V", "V", "V", "V", "V", "V", "V", "V", "V", "H", "V", "V", "V", "H", "H", "V", "H", "H", "H", "H", "H", "V", "V", "V", "V", "V", "V", "V", "V", "Ge", "Ge", "Ge", "Ge", "V", "Ge", "V", "Si", "Si", "Si", "Si", "Ge", "Si", "Si", "Ge", "Ge", "Ge", "Ge", "Ge", "Ge", "Si", "Si", "Si", "Si", "Si", "Si", "Ge", "Ge", "Ge", "Ge", "Ge", "Ge", "Si", "Si", "Si", "Si", "Si", "Si", "Ge", "Ge", "Ge", "Ge", "Ge", "Ge", "Si", "Si", "Si", "Si", "Si", "Si", "Ge", "Ge", "Ge", "Ge", "Ge", "Ge", "Si", "Si", "Si", "Si", "Si", "Si", "Ge", "Ge", "Ge", "Ge", "Ge", "Ge", "Si", "Si", "Si", "Si", "Si", "Si", "Ge", "Ge", "Ge", "Ge", "Ge", "Ge", "Si", "Si", "Si", "Si", "Si", "Si", "Ge", "Ge", "Ge", "Ge", "Ge", "Ge", "V", "Si", "Si", "Si", "Si", "Si", "Si", "Si", "V", "V", "V", "V", "V", "V", "V", "V", "H", "H", "V", "H", "H", "V", "V", "V", "V", "V", "V", "V", "H", "H", "H", "H", "V", "V", "V", "V", "V", "V", "V", "V", "H", "H", "H", "H", "H", "H", "H", "H", "V", "V", "V", "V", "V", "V", "V", "V", "V", "V", "V", "V", "V", "V", "V", "V", "H", "H", "H", "H", "H", "H", "H", "H", "V", "V", "V", "V", "V", "V", "V", "V", "V", "V", "V", "V", "V", "V", "V", "V"], "cartesian_positions_angstrom": [[1.658, 5.734, -15.311], [-1.305, 11.711, -15.167], [-5.861, 8.876, -15.079], [-4.031, 12.556, -14.574], [-0.742, 1.966, -14.57], [-1.234, 6.829, -14.427], [-3.674, 7.793, -14.348], [0.666, 10.778, -14.332], [0.866, 2.6, -14.2], [0.352, 7.523, -14.16], [-2.564, 13.412, -14.132], [-1.614, 3.569, -14.158], [2.768, 6.486, -14.164], [-4.518, 9.454, -14.075], [-2.08, 8.504, -14.063], [-4.039, 4.59, -14.055], [2.833, 8.67, -13.11], [-4.431, 11.624, -12.971], [0.424, 9.639, -12.913], [-1.467, 5.747, -12.917], [-7.263, 9.336, -12.873], [-6.508, 7.692, -12.883], [-4.007, 6.79, -12.824], [0.937, 4.718, -12.859], [-2.716, 12.232, -12.852], [0.264, 6.378, -12.808], [-1.966, 10.6, -12.732], [-5.258, 13.215, -12.756], [-2.31, 7.323, -12.696], [-4.924, 8.515, -12.512], [-2.174, 2.93, -12.54], [-0.696, 11.818, -12.321], [-6.115, 9.998, -11.615], [-1.746, 13.136, -11.591], [-0.679, 3.134, -11.641], [-3.023, 4.28, -11.594], [1.268, 7.125, -11.524], [-4.229, 13.925, -11.533], [-3.604, 9.023, -11.391], [-1.282, 8.028, -11.469], [-0.37, 0.577, -10.835], [-3.481, 11.493, -10.717], [-0.465, 5.455, -10.571], [0.282, 9.72, -10.427], [1.837, 4.244, -10.372], [-3.713, 6.517, -10.34], [-5.855, 7.702, -10.279], [0.441, 2.409, -9.434], [-2.001, 9.571, -9.335], [-2.838, 13.559, -9.196], [2.569, 6.189, -9.125], [-4.85, 9.824, -9.174], [-1.821, 2.123, -8.866], [-2.001, 5.893, -8.834], [-2.068, 11.637, -7.811], [1.928, 4.048, -7.73], [-5.836, 7.79, -7.721], [2.051, 7.929, -7.564], [-1.91, 7.905, -7.584], [-2.061, 3.988, -7.451], [0.086, 0.021, -6.224], [-0.007, 3.941, -6.235], [0.046, 7.842, -6.232], [-4.073, 3.926, -6.24], [-3.903, 7.831, -6.25], [-3.953, 11.737, -6.284], [0.0, 1.96, -4.852], [0.0, 5.881, -4.852], [0.0, 9.802, -4.852], [-3.921, 5.881, -4.852], [-3.921, 9.802, -4.852], [-3.921, 13.722, -4.852], [-1.96, 13.722, -3.465], [-5.881, 9.802, -3.465], [1.96, 5.881, -3.465], [1.96, 9.802, -3.465], [-1.96, 5.881, -3.465], [-1.96, 9.802, -3.465], [-5.881, 7.841, -2.079], [1.96, 3.921, -2.079], [1.96, 7.841, -2.079], [-1.96, 3.921, -2.079], [-1.96, 7.841, -2.079], [-1.96, 11.762, -2.079], [-3.921, 3.921, -0.693], [-3.921, 7.841, -0.693], [-3.921, 11.762, -0.693], [0.0, 0.0, -0.693], [0.0, 3.921, -0.693], [0.0, 7.841, -0.693], [-3.921, 5.881, 0.693], [-3.921, 9.802, 0.693], [-3.921, 13.722, 0.693], [0.0, 1.96, 0.693], [0.0, 5.881, 0.693], [0.0, 9.802, 0.693], [1.96, 9.802, 2.079], [-1.96, 5.881, 2.079], [-1.96, 9.802, 2.079], [-5.881, 5.881, 2.079], [-5.881, 9.802, 2.079], [1.96, 5.881, 2.079], [-1.96, 3.921, 3.465], [-1.96, 7.841, 3.465], [-1.96, 11.762, 3.465], [-5.881, 7.841, 3.465], [1.96, 3.921, 3.465], [1.96, 7.841, 3.465], [0.0, 0.0, 4.852], [0.0, 3.921, 4.852], [0.0, 7.841, 4.852], [-3.921, 3.921, 4.852], [-3.921, 7.841, 4.852], [-3.921, 11.762, 4.852], [0.056, 1.964, 6.281], [0.021, 5.883, 6.23], [-0.016, 9.784, 6.24], [-3.998, 5.861, 6.247], [-3.958, 9.826, 6.171], [-3.9, 13.725, 6.275], [-1.985, 5.876, 7.523], [1.96, 9.804, 7.585], [1.964, 5.869, 7.644], [-2.044, 9.801, 7.566], [-5.786, 9.821, 7.709], [-1.992, 13.649, 7.792], [-2.281, 3.948, 8.836], [-2.545, 7.8, 8.804], [2.079, 7.868, 8.982], [-5.45, 11.818, 9.124], [-5.109, 7.928, 9.163], [-2.276, 11.539, 9.203], [-2.082, 13.692, 10.368], [-3.814, 4.644, 10.623], [1.053, 2.619, 10.794], [-4.378, 14.596, 10.731], [-1.022, 3.832, 10.791], [-1.584, 8.62, 10.842], [0.686, 7.536, 10.861], [-4.208, 9.644, 10.906], [-3.933, 12.045, 11.292], [-3.556, 7.036, 11.504], [1.363, 5.059, 11.558], [-6.032, 8.051, 11.624], [-1.106, 6.106, 11.786], [0.724, 10.0, 11.627], [-0.74, 1.214, 11.759], [-1.599, 10.951, 11.65], [-5.227, 12.02, 12.53], [-2.994, 12.585, 12.736], [-5.246, 5.39, 12.801], [0.517, 1.806, 12.906], [-1.874, 2.646, 12.767], [-2.782, 4.352, 12.846], [-5.628, 10.32, 12.978], [-3.177, 9.32, 13.0], [-0.23, 3.443, 13.046], [1.722, 7.421, 13.04], [-3.716, 14.259, 13.036], [-0.726, 8.361, 13.058], [-3.65, 7.597, 13.159], [1.32, 5.699, 13.197], [-3.814, 5.4, 13.828], [-1.38, 4.581, 13.897], [-0.12, 5.724, 14.241], [-5.144, 7.589, 14.147], [-0.694, 10.558, 14.17], [-3.101, 11.488, 14.171], [2.352, 4.678, 14.228], [-2.603, 6.624, 14.23], [1.707, 9.589, 14.275], [0.277, 0.732, 14.285], [-5.904, 9.214, 14.379], [-1.032, 7.316, 14.524], [-0.89, 2.393, 15.258], [-3.348, 3.328, 15.247], [-1.984, 12.218, 15.309], [-3.916, 8.277, 15.227], [-4.47, 13.299, 15.425], [0.923, 6.48, 15.446], [2.586, 7.066, 15.549], [0.703, 3.136, 15.535], [-1.775, 4.079, 15.559], [0.133, 8.077, 15.577], [-4.272, 5.021, 15.482], [-2.306, 8.976, 15.495], [-2.799, 13.87, 15.457], [-4.757, 9.944, 15.522], [-6.657, 8.199, 16.749], [-4.653, 12.119, 16.739], [0.744, 5.296, 16.77], [-1.253, 1.397, 16.807], [-1.742, 6.258, 16.716], [0.193, 10.211, 16.782], [-4.176, 7.199, 16.685], [-2.257, 11.109, 16.722], [0.41, 2.006, 16.925], [1.825, 6.095, 17.917], [-0.509, 6.966, 17.762], [-2.149, 3.103, 17.079], [-3.05, 7.964, 17.803], [-0.758, 11.976, 17.082], [-5.039, 8.842, 16.98], [-3.562, 12.906, 17.889], [-4.358, 14.531, 18.029], [-6.312, 10.598, 18.075], [-0.881, 3.77, 18.089], [1.057, 7.731, 18.086], [-3.325, 4.694, 18.057], [-1.416, 8.612, 18.019], [-5.815, 5.656, 17.97], [-3.883, 9.605, 18.064], [-5.771, 7.843, 19.174], [-3.768, 11.771, 19.284], [1.596, 4.93, 19.267], [-0.349, 1.03, 19.272], [-0.841, 5.942, 19.276], [1.144, 9.829, 19.308], [-3.304, 6.837, 19.221], [-1.326, 10.76, 19.217]]}}, {"contact_face": "(001)", "contact_strains_percent": [-0.3, -0.9], "area_angstrom2": 76.9, "formula": "H33Ge45Si49V72", "electron_barrier_eV": 0.68, "hole_barrier_eV": 0.36, "interface_energy_J_per_m2": 0.91, "k_mesh": [4, 4, 1], "largest_force_eV_per_angstrom": 0.105, "relaxation_settled": true, "thickest_mixed_layer_angstrom": 2.4, "contact_atoms": 105, "contact_atoms_over_3.6_angstrom_from_the_semiconductors": 67, "structure_from_the_learned_potential": {"lattice_angstrom": [[3.921, 7.841, 0.0], [-7.841, 3.921, 0.0], [-4.208, -2.673, 39.053]], "species": ["H", "H", "H", "H", "H", "H", "H", "H", "H", "H", "H", "H", "V", "V", "V", "V", "V", "V", "V", "V", "V", "V", "V", "V", "Si", "V", "V", "V", "V", "V", "V", "V", "V", "V", "V", "V", "Si", "Si", "Ge", "Ge", "V", "Ge", "Si", "Ge", "Ge", "Si", "Si", "Si", "Si", "Si", "Ge", "Ge", "Ge", "Ge", "Ge", "Si", "Si", "Si", "Si", "Si", "Ge", "Ge", "Ge", "Ge", "Ge", "Si", "Si", "Si", "Si", "Si", "Ge", "Ge", "Ge", "Ge", "Ge", "Si", "Si", "Si", "Si", "Si", "Ge", "Ge", "Ge", "Ge", "Ge", "Si", "Si", "Si", "Si", "Si", "Ge", "Ge", "Ge", "Ge", "Ge", "Si", "Si", "Si", "Si", "Si", "Ge", "Ge", "Ge", "Ge", "Ge", "Si", "Si", "Si", "Si", "Si", "Ge", "Ge", "Ge", "Ge", "Ge", "Si", "Si", "Si", "Si", "Si", "Ge", "Ge", "Ge", "Ge", "Ge", "Si", "Si", "Si", "Si", "Si", "H", "H", "H", "H", "H", "H", "H", "V", "V", "V", "V", "V", "V", "V", "V", "V", "V", "V", "V", "H", "H", "V", "V", "V", "V", "V", "V", "V", "V", "V", "V", "V", "V", "H", "H", "H", "H", "H", "H", "H", "H", "H", "H", "H", "H", "V", "V", "V", "V", "V", "V", "V", "V", "V", "V", "V", "V", "V", "V", "V", "V", "V", "V", "V", "V", "V", "V", "V", "V"], "cartesian_positions_angstrom": [[0.055, 7.104, -18.636], [-4.631, 2.899, -17.797], [1.944, 6.074, -17.745], [-0.966, 2.649, -17.656], [-3.432, 10.361, -17.868], [-3.233, 5.455, -17.737], [-6.074, 6.75, -16.34], [-3.472, 7.167, -16.368], [-0.846, 7.553, -16.36], [-4.74, 3.812, -16.056], [0.924, 5.279, -15.917], [-1.402, 9.369, -15.554], [-0.165, 0.607, -14.96], [-5.389, 5.013, -15.004], [-2.904, 10.076, -14.998], [-1.482, 2.905, -14.858], [1.156, 8.145, -14.849], [-4.081, 2.608, -14.904], [-2.758, 5.196, -14.787], [1.115, 3.287, -14.791], [2.447, 5.852, -14.804], [-4.086, 7.512, -14.753], [-0.239, 5.506, -14.625], [-1.485, 7.774, -14.748], [-6.046, 3.61, -13.134], [0.431, 1.855, -12.947], [-0.794, 9.25, -12.876], [-2.178, 1.578, -12.804], [-4.852, 6.061, -12.767], [-3.493, 3.83, -12.774], [0.488, 6.877, -12.715], [3.165, 7.223, -12.713], [-3.379, 8.91, -12.736], [1.845, 4.591, -12.656], [-2.242, 6.518, -12.64], [-0.794, 4.149, -12.538], [1.18, 2.906, -10.956], [-4.191, 7.528, -10.912], [-1.143, 7.966, -10.862], [-0.563, 1.085, -10.724], [-5.907, 4.109, -10.674], [-3.422, 5.105, -10.635], [-3.875, 2.403, -10.644], [0.13, 5.618, -10.496], [-4.084, 10.017, -10.429], [-5.38, 6.122, -9.157], [-1.948, 9.831, -9.174], [-2.121, 1.898, -9.103], [-1.801, 5.737, -9.016], [1.933, 5.885, -8.921], [-1.984, 7.83, -7.684], [-5.872, 3.98, -7.729], [-1.898, 3.816, -7.622], [1.862, 7.86, -7.61], [-5.832, 7.85, -7.542], [-0.06, 7.849, -6.227], [-3.912, 3.916, -6.291], [-3.882, 7.853, -6.204], [-0.017, 0.023, -6.304], [0.021, 3.89, -6.218], [-3.921, 1.96, -4.852], [-3.921, 5.881, -4.852], [-3.921, 9.802, -4.852], [0.0, 1.96, -4.852], [0.0, 5.881, -4.852], [1.96, 5.881, -3.465], [-1.96, 1.96, -3.465], [-1.96, 5.881, -3.465], [-1.96, 9.802, -3.465], [-5.881, 5.881, -3.465], [1.96, 7.841, -2.079], [-1.96, 3.921, -2.079], [-1.96, 7.841, -2.079], [-5.881, 3.921, -2.079], [1.96, 3.921, -2.079], [-3.921, 7.841, -0.693], [0.0, 0.0, -0.693], [0.0, 3.921, -0.693], [0.0, 7.841, -0.693], [-3.921, 3.921, -0.693], [-3.921, 9.802, 0.693], [0.0, 1.96, 0.693], [0.0, 5.881, 0.693], [-3.921, 1.96, 0.693], [-3.921, 5.881, 0.693], [-1.96, 5.881, 2.079], [-1.96, 9.802, 2.079], [-5.881, 5.881, 2.079], [1.96, 5.881, 2.079], [-1.96, 1.96, 2.079], [-1.96, 7.841, 3.465], [-5.881, 3.921, 3.465], [1.96, 3.921, 3.465], [1.96, 7.841, 3.465], [-1.96, 3.921, 3.465], [0.0, 3.921, 4.852], [0.0, 7.841, 4.852], [-3.921, 3.921, 4.852], [-3.921, 7.841, 4.852], [0.0, 0.0, 4.852], [-0.001, 5.88, 6.226], [-3.911, 1.962, 6.241], [-3.942, 5.884, 6.253], [-3.901, 9.796, 6.255], [-0.006, 1.954, 6.242], [-1.96, 5.881, 7.612], [1.955, 5.878, 7.616], [-1.959, 1.949, 7.646], [-5.915, 5.864, 7.658], [-1.925, 9.816, 7.653], [-1.876, 7.832, 9.0], [1.88, 3.926, 9.003], [-2.007, 3.93, 9.007], [2.014, 7.814, 9.03], [-5.889, 3.916, 9.096], [-3.917, 7.861, 10.237], [-0.1, 3.927, 10.433], [0.093, 7.803, 10.447], [-3.911, 3.952, 10.475], [-3.929, 11.715, 10.513], [-3.887, 6.023, 11.738], [-3.88, 1.952, 11.799], [-3.948, 9.648, 11.806], [-0.043, 1.964, 11.825], [-0.029, 5.854, 11.893], [-5.838, 6.411, 13.092], [-1.908, 9.26, 13.132], [-2.005, 6.728, 13.17], [1.922, 4.988, 13.226], [-1.998, 1.945, 13.318], [0.185, 7.478, 14.254], [-6.496, 3.99, 14.297], [-3.883, 4.362, 14.294], [-1.262, 4.6, 14.281], [2.73, 7.607, 14.358], [0.084, 2.525, 14.517], [-3.813, 9.422, 14.561], [-0.013, 5.788, 14.976], [-3.879, 2.741, 15.142], [-5.326, 5.011, 15.208], [-1.256, 8.0, 15.196], [-0.023, 0.882, 15.253], [-3.96, 7.788, 15.172], [-2.616, 5.337, 15.215], [1.354, 8.34, 15.293], [1.325, 3.533, 15.247], [-2.533, 10.341, 15.335], [-1.309, 3.181, 15.324], [2.618, 6.127, 15.359], [-4.095, 6.139, 15.676], [-1.928, 8.359, 16.74], [-5.863, 3.752, 17.373], [1.87, 4.764, 17.287], [0.645, 7.028, 17.341], [-3.275, 4.066, 17.366], [-1.973, 1.813, 17.367], [-0.676, 4.464, 17.305], [0.597, 2.088, 17.385], [-0.619, 9.364, 17.407], [-1.959, 6.677, 17.328], [3.24, 7.409, 17.427], [-4.673, 6.417, 17.333], [-3.41, 8.977, 17.423], [-5.602, 6.644, 18.8], [-4.262, 9.957, 18.585], [0.771, 5.287, 18.563], [-1.857, 5.155, 18.416], [-7.052, 4.322, 18.551], [1.928, 7.491, 18.604], [-0.555, 7.492, 18.554], [-3.248, 7.162, 18.424], [-0.489, 3.047, 18.388], [-3.178, 2.519, 18.426], [-2.011, 9.448, 18.518], [-4.559, 4.877, 18.304], [-2.988, 5.522, 19.725], [-1.692, 8.103, 19.751], [-4.297, 7.724, 19.695], [0.913, 3.518, 19.624], [-4.259, 2.782, 19.795], [-2.891, 10.354, 19.728], [2.209, 6.079, 19.72], [-0.446, 5.844, 19.721], [-5.63, 5.102, 19.764], [-0.365, 0.889, 19.808], [0.952, 8.408, 19.757], [-1.652, 3.132, 19.694], [-5.006, 6.419, 21.869], [-3.596, 9.012, 21.978], [1.446, 4.85, 21.879], [-1.137, 4.559, 22.004], [-6.227, 3.772, 22.028], [2.857, 7.416, 21.875], [0.222, 7.05, 21.911], [-2.448, 6.716, 21.981], [0.214, 2.157, 21.915], [-2.33, 1.783, 21.93], [-1.055, 9.409, 22.033], [-3.656, 4.115, 22.07]]}, "structure_relaxed_in_r2scan": {"lattice_angstrom": [[3.921, 7.841, 0.0], [-7.841, 3.921, 0.0], [-4.286, -2.526, 38.944]], "species": ["H", "H", "H", "H", "H", "H", "H", "H", "H", "H", "H", "H", "V", "V", "V", "V", "V", "V", "V", "V", "V", "V", "V", "V", "Si", "V", "V", "V", "V", "V", "V", "V", "V", "V", "V", "V", "Si", "Si", "Ge", "Ge", "V", "Ge", "Si", "Ge", "Ge", "Si", "Si", "Si", "Si", "Si", "Ge", "Ge", "Ge", "Ge", "Ge", "Si", "Si", "Si", "Si", "Si", "Ge", "Ge", "Ge", "Ge", "Ge", "Si", "Si", "Si", "Si", "Si", "Ge", "Ge", "Ge", "Ge", "Ge", "Si", "Si", "Si", "Si", "Si", "Ge", "Ge", "Ge", "Ge", "Ge", "Si", "Si", "Si", "Si", "Si", "Ge", "Ge", "Ge", "Ge", "Ge", "Si", "Si", "Si", "Si", "Si", "Ge", "Ge", "Ge", "Ge", "Ge", "Si", "Si", "Si", "Si", "Si", "Ge", "Ge", "Ge", "Ge", "Ge", "Si", "Si", "Si", "Si", "Si", "Ge", "Ge", "Ge", "Ge", "Ge", "Si", "Si", "Si", "Si", "Si", "H", "H", "H", "H", "H", "H", "H", "V", "V", "V", "V", "V", "V", "V", "V", "V", "V", "V", "V", "H", "H", "V", "V", "V", "V", "V", "V", "V", "V", "V", "V", "V", "V", "H", "H", "H", "H", "H", "H", "H", "H", "H", "H", "H", "H", "V", "V", "V", "V", "V", "V", "V", "V", "V", "V", "V", "V", "V", "V", "V", "V", "V", "V", "V", "V", "V", "V", "V", "V"], "cartesian_positions_angstrom": [[0.069, 7.022, -18.602], [-4.619, 2.901, -17.796], [1.985, 6.056, -17.704], [-0.898, 2.6, -17.625], [-3.364, 10.348, -17.774], [-3.245, 5.397, -17.709], [-6.057, 6.752, -16.296], [-3.41, 7.111, -16.295], [-0.818, 7.515, -16.325], [-4.645, 3.853, -15.993], [0.612, 5.139, -16.126], [-1.425, 9.326, -15.559], [-0.172, 0.565, -14.896], [-5.383, 4.958, -14.902], [-2.894, 10.032, -14.911], [-1.478, 2.866, -14.792], [1.16, 8.114, -14.824], [-4.075, 2.559, -14.868], [-2.739, 5.14, -14.761], [1.129, 3.241, -14.735], [2.447, 5.823, -14.769], [-4.074, 7.468, -14.709], [-0.225, 5.453, -14.601], [-1.486, 7.726, -14.74], [-6.082, 3.561, -13.032], [0.438, 1.811, -12.923], [-0.8, 9.189, -12.906], [-2.187, 1.515, -12.805], [-4.851, 5.998, -12.708], [-3.516, 3.75, -12.747], [0.476, 6.833, -12.751], [3.107, 7.152, -12.705], [-3.422, 8.866, -12.704], [1.83, 4.526, -12.702], [-2.26, 6.394, -12.686], [-0.848, 4.098, -12.574], [1.175, 2.868, -10.928], [-4.171, 7.514, -10.862], [-1.23, 7.891, -10.925], [-0.611, 1.05, -10.728], [-5.885, 4.208, -10.586], [-3.424, 5.035, -10.627], [-3.943, 2.312, -10.624], [0.18, 5.51, -10.523], [-3.995, 10.058, -10.413], [-5.338, 6.18, -9.121], [-1.925, 9.899, -9.078], [-2.144, 1.9, -9.089], [-1.772, 5.767, -9.06], [1.979, 5.904, -8.943], [-1.98, 7.831, -7.687], [-5.88, 4.042, -7.699], [-1.906, 3.846, -7.633], [1.862, 7.866, -7.601], [-5.835, 7.892, -7.53], [-0.058, 7.842, -6.221], [-3.913, 3.926, -6.281], [-3.881, 7.855, -6.2], [-0.017, 0.028, -6.288], [0.012, 3.893, -6.217], [-3.921, 1.96, -4.852], [-3.921, 5.881, -4.852], [-3.921, 9.802, -4.852], [0.0, 1.96, -4.852], [0.0, 5.881, -4.852], [1.96, 5.881, -3.465], [-1.96, 1.96, -3.465], [-1.96, 5.881, -3.465], [-1.96, 9.802, -3.465], [-5.881, 5.881, -3.465], [1.96, 7.841, -2.079], [-1.96, 3.921, -2.079], [-1.96, 7.841, -2.079], [-5.881, 3.921, -2.079], [1.96, 3.921, -2.079], [-3.921, 7.841, -0.693], [0.0, 0.0, -0.693], [0.0, 3.921, -0.693], [0.0, 7.841, -0.693], [-3.921, 3.921, -0.693], [-3.921, 9.802, 0.693], [0.0, 1.96, 0.693], [0.0, 5.881, 0.693], [-3.921, 1.96, 0.693], [-3.921, 5.881, 0.693], [-1.96, 5.881, 2.079], [-1.96, 9.802, 2.079], [-5.881, 5.881, 2.079], [1.96, 5.881, 2.079], [-1.96, 1.96, 2.079], [-1.96, 7.841, 3.465], [-5.881, 3.921, 3.465], [1.96, 3.921, 3.465], [1.96, 7.841, 3.465], [-1.96, 3.921, 3.465], [0.0, 3.921, 4.852], [0.0, 7.841, 4.852], [-3.921, 3.921, 4.852], [-3.921, 7.841, 4.852], [0.0, 0.0, 4.852], [0.004, 5.881, 6.226], [-3.91, 1.96, 6.237], [-3.936, 5.883, 6.25], [-3.898, 9.797, 6.251], [-0.0, 1.957, 6.24], [-1.955, 5.889, 7.606], [1.962, 5.867, 7.609], [-1.956, 1.949, 7.629], [-5.903, 5.861, 7.654], [-1.924, 9.814, 7.649], [-1.882, 7.837, 9.005], [1.906, 3.918, 9.007], [-2.007, 3.932, 8.983], [2.023, 7.813, 9.001], [-5.879, 3.912, 9.093], [-3.904, 7.853, 10.272], [-0.096, 3.909, 10.391], [0.11, 7.809, 10.41], [-3.894, 3.953, 10.468], [-3.93, 11.7, 10.496], [-3.878, 6.004, 11.774], [-3.844, 1.941, 11.785], [-3.946, 9.652, 11.847], [-0.058, 1.957, 11.803], [-0.016, 5.846, 11.818], [-5.873, 6.433, 13.064], [-1.85, 9.216, 13.114], [-1.924, 6.687, 13.135], [1.871, 4.984, 13.206], [-1.983, 1.91, 13.343], [0.144, 7.408, 14.224], [-6.52, 3.965, 14.255], [-3.936, 4.344, 14.207], [-1.236, 4.561, 14.24], [2.692, 7.539, 14.311], [0.067, 2.558, 14.452], [-3.832, 9.374, 14.461], [-0.007, 5.736, 15.064], [-3.923, 2.718, 15.074], [-5.327, 4.974, 15.197], [-1.253, 7.944, 15.198], [-0.045, 0.845, 15.214], [-3.935, 7.725, 15.149], [-2.605, 5.273, 15.175], [1.338, 8.259, 15.278], [1.327, 3.48, 15.267], [-2.577, 10.309, 15.292], [-1.309, 3.158, 15.328], [2.65, 6.065, 15.366], [-4.069, 6.071, 15.65], [-1.895, 8.284, 16.741], [-5.898, 3.747, 17.32], [1.914, 4.729, 17.317], [0.633, 7.003, 17.325], [-3.298, 4.066, 17.296], [-1.999, 1.769, 17.335], [-0.677, 4.436, 17.296], [0.584, 2.089, 17.335], [-0.617, 9.349, 17.309], [-1.954, 6.624, 17.296], [3.246, 7.36, 17.387], [-4.626, 6.384, 17.302], [-3.356, 8.972, 17.356], [-5.641, 6.892, 18.638], [-4.341, 9.739, 18.598], [0.801, 5.276, 18.598], [-1.942, 4.783, 18.505], [-7.088, 4.256, 18.556], [1.96, 7.661, 18.562], [-0.572, 7.375, 18.57], [-3.127, 7.244, 18.459], [-0.438, 2.976, 18.466], [-3.157, 2.528, 18.422], [-1.805, 9.719, 18.566], [-4.591, 4.801, 18.276], [-3.005, 5.594, 19.675], [-1.699, 8.157, 19.669], [-4.289, 7.817, 19.631], [0.895, 3.571, 19.629], [-4.338, 2.854, 19.7], [-2.951, 10.442, 19.673], [2.177, 6.18, 19.724], [-0.447, 5.875, 19.71], [-5.66, 5.221, 19.676], [-0.409, 0.981, 19.753], [0.909, 8.465, 19.729], [-1.717, 3.204, 19.642], [-5.03, 6.541, 21.799], [-3.62, 9.101, 21.909], [1.42, 4.96, 21.881], [-1.166, 4.659, 21.957], [-6.28, 3.882, 21.914], [2.806, 7.518, 21.866], [0.182, 7.142, 21.881], [-2.472, 6.823, 21.908], [0.181, 2.271, 21.879], [-2.362, 1.915, 21.894], [-1.104, 9.509, 21.946], [-3.705, 4.242, 21.975]]}}, {"contact_face": "(100)", "contact_strains_percent": [-0.3, -1.0], "area_angstrom2": 76.9, "formula": "H38Ge43Si46V72", "electron_barrier_eV": 0.55, "hole_barrier_eV": 0.48, "interface_energy_J_per_m2": 0.9, "depth_of_the_deepest_atom_whose_bonding_differs_from_the_bulks_angstrom": 5.5, "k_mesh": [4, 4, 1], "largest_force_eV_per_angstrom": 0.186, "relaxation_settled": false, "thickest_mixed_layer_angstrom": 2.3, "contact_atoms": 110, "contact_atoms_over_3.6_angstrom_from_the_semiconductors": 64, "structure_from_the_learned_potential": {"lattice_angstrom": [[3.921, 7.841, 0.0], [-7.841, 3.921, 0.0], [1.084, 3.927, 37.723]], "species": ["V", "V", "V", "V", "V", "V", "V", "V", "V", "V", "V", "V", "H", "H", "H", "H", "H", "V", "Ge", "V", "V", "V", "V", "V", "V", "V", "V", "V", "V", "H", "H", "Si", "Ge", "Si", "Si", "V", "Si", "Si", "Ge", "Ge", "Ge", "Ge", "Ge", "Ge", "Si", "Si", "Si", "Si", "Si", "Ge", "Ge", "Ge", "Ge", "Ge", "Si", "Si", "Si", "Si", "Si", "Ge", "Ge", "Ge", "Ge", "Ge", "Si", "Si", "Si", "Si", "Si", "Ge", "Ge", "Ge", "Ge", "Ge", "Si", "Si", "Si", "Si", "Si", "Ge", "Ge", "Ge", "Ge", "Ge", "Si", "Si", "Si", "Si", "Si", "Ge", "Ge", "Ge", "Ge", "Ge", "Si", "Si", "Si", "Si", "Si", "Ge", "Ge", "Ge", "Ge", "Ge", "Si", "Si", "Si", "Si", "Si", "Ge", "Ge", "Ge", "Ge", "Ge", "Si", "Si", "Si", "Si", "Si", "Si", "H", "H", "H", "H", "H", "H", "V", "V", "V", "V", "V", "V", "V", "V", "V", "V", "V", "V", "H", "H", "H", "H", "H", "H", "H", "V", "V", "V", "V", "V", "V", "V", "V", "V", "V", "V", "V", "H", "H", "H", "H", "H", "H", "V", "V", "V", "V", "V", "V", "V", "V", "V", "V", "V", "V", "H", "H", "H", "H", "H", "H", "V", "V", "V", "V", "V", "V", "V", "V", "V", "V", "V", "V", "H", "H", "H", "H", "H", "H"], "cartesian_positions_angstrom": [[-4.442, 2.558, -13.705], [0.678, 3.224, -13.586], [-1.846, 7.756, -13.523], [-3.24, 5.242, -13.563], [-0.52, 0.644, -13.498], [2.064, 5.821, -13.474], [0.669, 8.184, -13.487], [-1.957, 2.982, -13.48], [-4.641, 7.561, -13.416], [-5.923, 4.966, -13.445], [-0.7, 5.506, -13.388], [-3.252, 10.119, -13.354], [0.511, 6.584, -12.799], [2.158, 7.477, -12.817], [-5.559, 2.868, -12.335], [-2.769, 8.368, -12.138], [-0.255, 0.463, -11.655], [-3.972, 3.929, -11.686], [1.188, 4.469, -11.436], [-2.654, 1.652, -11.422], [-1.276, 9.161, -11.367], [-2.681, 6.555, -11.34], [-5.244, 6.277, -11.36], [0.008, 2.106, -11.221], [-1.449, 4.225, -11.271], [-0.124, 6.726, -11.119], [2.569, 7.055, -11.165], [-4.047, 8.948, -11.076], [-6.562, 3.666, -11.146], [1.098, 7.937, -10.59], [-4.101, 7.306, -10.369], [-4.015, 2.684, -9.639], [-3.86, 5.156, -9.508], [-1.512, 2.029, -9.184], [1.861, 5.848, -9.142], [0.092, 8.163, -9.152], [-1.474, 5.9, -9.112], [-6.385, 5.793, -9.14], [-2.41, 9.622, -9.08], [1.88, 3.869, -7.727], [-5.992, 3.89, -7.668], [-1.79, 3.918, -7.653], [2.088, 7.838, -7.65], [-1.956, 7.71, -7.53], [0.064, 7.868, -6.236], [-3.899, 3.923, -6.335], [-3.993, 7.82, -6.284], [0.004, -0.01, -6.183], [0.067, 3.928, -6.19], [-3.921, 1.96, -4.852], [-3.921, 5.881, -4.852], [-3.921, 9.802, -4.852], [0.0, 1.96, -4.852], [0.0, 5.881, -4.852], [1.96, 5.881, -3.465], [-1.96, 1.96, -3.465], [-1.96, 5.881, -3.465], [-1.96, 9.802, -3.465], [-5.881, 5.881, -3.465], [1.96, 7.841, -2.079], [-1.96, 3.921, -2.079], [-1.96, 7.841, -2.079], [-5.881, 3.921, -2.079], [1.96, 3.921, -2.079], [-3.921, 7.841, -0.693], [0.0, 0.0, -0.693], [0.0, 3.921, -0.693], [0.0, 7.841, -0.693], [-3.921, 3.921, -0.693], [-3.921, 9.802, 0.693], [0.0, 1.96, 0.693], [0.0, 5.881, 0.693], [-3.921, 1.96, 0.693], [-3.921, 5.881, 0.693], [-1.96, 5.881, 2.079], [-1.96, 9.802, 2.079], [-5.881, 5.881, 2.079], [1.96, 5.881, 2.079], [-1.96, 1.96, 2.079], [-1.96, 7.841, 3.465], [-5.881, 3.921, 3.465], [1.96, 3.921, 3.465], [1.96, 7.841, 3.465], [-1.96, 3.921, 3.465], [0.0, 3.921, 4.852], [0.0, 7.841, 4.852], [-3.921, 3.921, 4.852], [-3.921, 7.841, 4.852], [0.0, 0.0, 4.852], [0.011, 5.882, 6.245], [-3.925, 1.957, 6.241], [-3.897, 5.884, 6.254], [-3.948, 9.793, 6.252], [-0.002, 1.963, 6.225], [-5.887, 5.909, 7.605], [-1.98, 9.765, 7.615], [-1.954, 1.96, 7.621], [-1.923, 5.896, 7.657], [1.939, 5.859, 7.682], [-5.905, 3.92, 8.915], [-1.878, 3.914, 9.016], [1.918, 7.856, 9.029], [-1.979, 7.846, 9.085], [-5.881, 7.803, 9.099], [-3.921, 3.987, 10.222], [-3.922, 11.702, 10.327], [-0.014, 7.907, 10.484], [-3.93, 7.784, 10.526], [0.02, 3.859, 10.543], [-3.98, 2.175, 11.717], [-3.903, 9.805, 11.788], [-3.919, 5.745, 11.831], [-0.006, 5.915, 11.838], [0.062, 1.777, 11.86], [-1.963, 10.411, 13.159], [-1.93, 5.502, 13.25], [-5.874, 5.084, 13.258], [1.965, 6.16, 13.218], [2.324, 8.607, 13.393], [-2.527, 3.044, 13.491], [-2.676, 8.095, 14.382], [0.024, 3.656, 14.398], [-5.212, 7.741, 14.346], [-0.086, 8.573, 14.436], [-3.88, 5.639, 14.652], [-3.97, 10.569, 14.599], [-0.016, 1.96, 15.095], [-0.06, 6.864, 15.082], [-1.548, 9.153, 15.29], [-3.939, 3.979, 15.382], [-6.651, 3.696, 15.322], [1.281, 4.607, 15.266], [-1.397, 4.243, 15.383], [-2.589, 6.568, 15.39], [-4.114, 8.929, 15.231], [-5.318, 6.303, 15.413], [-2.738, 1.604, 15.466], [2.458, 7.268, 15.42], [-4.237, 2.369, 15.947], [-5.361, 4.675, 16.089], [-1.184, 2.453, 16.32], [0.056, 4.631, 16.506], [-3.752, 6.651, 16.67], [-0.957, 7.096, 16.603], [-2.107, 9.436, 16.912], [-0.827, 0.675, 17.501], [0.478, 3.184, 17.507], [1.757, 5.863, 17.416], [-2.248, 7.804, 17.615], [-3.424, 5.124, 17.593], [-4.719, 2.542, 17.666], [-4.918, 7.577, 17.576], [-0.933, 5.577, 17.607], [-6.138, 4.927, 17.623], [-2.222, 2.938, 17.704], [-3.601, 10.197, 17.505], [0.403, 8.089, 17.568], [-0.593, 4.091, 18.565], [-4.671, 6.013, 18.467], [-2.146, 0.708, 18.656], [-6.171, 3.277, 18.316], [0.636, 6.427, 18.611], [-3.612, 8.613, 18.283], [0.942, 4.546, 19.694], [-3.004, 6.42, 19.728], [-0.277, 1.85, 19.752], [-4.252, 3.8, 19.799], [2.28, 7.107, 19.676], [-1.645, 9.053, 19.726], [-5.711, 6.203, 19.864], [-1.763, 4.188, 19.874], [-6.964, 3.558, 19.858], [-3.041, 1.61, 19.876], [-4.404, 8.832, 19.811], [-0.512, 6.882, 19.847], [-1.469, 2.523, 20.874], [-5.46, 4.638, 20.789], [1.108, 7.696, 20.843], [-2.875, 9.605, 20.852], [-0.225, 4.679, 21.003], [-4.158, 7.281, 20.759], [0.108, 3.185, 22.004], [-3.845, 5.12, 21.953], [-1.205, 0.59, 21.946], [-5.16, 2.503, 21.983], [1.363, 5.85, 21.893], [-2.548, 7.781, 21.877], [-6.565, 4.875, 22.145], [-2.657, 2.911, 22.108], [-4.019, 10.141, 22.068], [-0.059, 8.191, 22.071], [-5.307, 7.53, 22.076], [-1.337, 5.588, 22.016], [-2.304, 1.154, 23.186], [-6.191, 3.278, 23.187], [0.268, 6.063, 23.233], [-3.765, 8.399, 22.985], [-1.278, 3.961, 22.771], [-4.996, 5.976, 23.001]]}, "structure_relaxed_in_r2scan": {"lattice_angstrom": [[3.921, 7.841, 0.0], [-7.841, 3.921, 0.0], [0.931, 4.145, 37.607]], "species": ["V", "V", "V", "V", "V", "V", "V", "V", "V", "V", "V", "V", "H", "H", "H", "H", "H", "V", "Ge", "V", "V", "V", "V", "V", "V", "V", "V", "V", "V", "H", "H", "Si", "Ge", "Si", "Si", "V", "Si", "Si", "Ge", "Ge", "Ge", "Ge", "Ge", "Ge", "Si", "Si", "Si", "Si", "Si", "Ge", "Ge", "Ge", "Ge", "Ge", "Si", "Si", "Si", "Si", "Si", "Ge", "Ge", "Ge", "Ge", "Ge", "Si", "Si", "Si", "Si", "Si", "Ge", "Ge", "Ge", "Ge", "Ge", "Si", "Si", "Si", "Si", "Si", "Ge", "Ge", "Ge", "Ge", "Ge", "Si", "Si", "Si", "Si", "Si", "Ge", "Ge", "Ge", "Ge", "Ge", "Si", "Si", "Si", "Si", "Si", "Ge", "Ge", "Ge", "Ge", "Ge", "Si", "Si", "Si", "Si", "Si", "Ge", "Ge", "Ge", "Ge", "Ge", "Si", "Si", "Si", "Si", "Si", "Si", "H", "H", "H", "H", "H", "H", "V", "V", "V", "V", "V", "V", "V", "V", "V", "V", "V", "V", "H", "H", "H", "H", "H", "H", "H", "V", "V", "V", "V", "V", "V", "V", "V", "V", "V", "V", "V", "H", "H", "H", "H", "H", "H", "V", "V", "V", "V", "V", "V", "V", "V", "V", "V", "V", "V", "H", "H", "H", "H", "H", "H", "V", "V", "V", "V", "V", "V", "V", "V", "V", "V", "V", "V", "H", "H", "H", "H", "H", "H"], "cartesian_positions_angstrom": [[-4.453, 2.593, -13.624], [0.708, 3.211, -13.548], [-1.863, 7.808, -13.484], [-3.204, 5.259, -13.509], [-0.547, 0.669, -13.478], [2.044, 5.848, -13.416], [0.657, 8.208, -13.442], [-1.946, 2.984, -13.43], [-4.643, 7.589, -13.334], [-5.901, 4.952, -13.386], [-0.702, 5.488, -13.322], [-3.299, 10.183, -13.31], [0.499, 6.602, -12.798], [2.138, 7.524, -12.724], [-5.683, 2.744, -12.356], [-2.734, 8.267, -11.984], [-0.114, 0.411, -11.743], [-3.92, 3.954, -11.629], [1.161, 4.456, -11.406], [-2.63, 1.681, -11.377], [-1.269, 9.16, -11.342], [-2.66, 6.55, -11.276], [-5.231, 6.332, -11.274], [-0.012, 2.058, -11.233], [-1.456, 4.237, -11.19], [-0.078, 6.733, -11.095], [2.585, 7.209, -11.061], [-4.084, 8.973, -11.069], [-6.445, 3.683, -11.127], [1.049, 7.994, -10.53], [-4.06, 7.346, -10.294], [-4.029, 2.701, -9.594], [-3.903, 5.198, -9.437], [-1.466, 2.035, -9.158], [1.752, 5.868, -9.156], [0.066, 8.178, -9.061], [-1.43, 5.952, -9.101], [-6.461, 5.83, -9.114], [-2.473, 9.666, -9.108], [1.869, 3.893, -7.727], [-5.952, 3.911, -7.664], [-1.817, 3.939, -7.661], [2.106, 7.859, -7.64], [-1.966, 7.778, -7.528], [0.074, 7.87, -6.234], [-3.892, 3.919, -6.306], [-4.003, 7.82, -6.272], [0.032, -0.012, -6.184], [0.05, 3.932, -6.19], [-3.921, 1.96, -4.852], [-3.921, 5.881, -4.852], [-3.921, 9.802, -4.852], [0.0, 1.96, -4.852], [0.0, 5.881, -4.852], [1.96, 5.881, -3.465], [-1.96, 1.96, -3.465], [-1.96, 5.881, -3.465], [-1.96, 9.802, -3.465], [-5.881, 5.881, -3.465], [1.96, 7.841, -2.079], [-1.96, 3.921, -2.079], [-1.96, 7.841, -2.079], [-5.881, 3.921, -2.079], [1.96, 3.921, -2.079], [-3.921, 7.841, -0.693], [0.0, 0.0, -0.693], [0.0, 3.921, -0.693], [0.0, 7.841, -0.693], [-3.921, 3.921, -0.693], [-3.921, 9.802, 0.693], [0.0, 1.96, 0.693], [0.0, 5.881, 0.693], [-3.921, 1.96, 0.693], [-3.921, 5.881, 0.693], [-1.96, 5.881, 2.079], [-1.96, 9.802, 2.079], [-5.881, 5.881, 2.079], [1.96, 5.881, 2.079], [-1.96, 1.96, 2.079], [-1.96, 7.841, 3.465], [-5.881, 3.921, 3.465], [1.96, 3.921, 3.465], [1.96, 7.841, 3.465], [-1.96, 3.921, 3.465], [0.0, 3.921, 4.852], [0.0, 7.841, 4.852], [-3.921, 3.921, 4.852], [-3.921, 7.841, 4.852], [0.0, 0.0, 4.852], [0.016, 5.882, 6.233], [-3.935, 1.96, 6.235], [-3.886, 5.886, 6.249], [-3.965, 9.793, 6.248], [-0.008, 1.966, 6.219], [-5.886, 5.906, 7.578], [-1.989, 9.774, 7.602], [-1.963, 1.982, 7.607], [-1.91, 5.896, 7.65], [1.928, 5.86, 7.683], [-5.914, 3.933, 8.894], [-1.905, 3.928, 9.023], [1.904, 7.873, 8.998], [-1.966, 7.851, 9.064], [-5.874, 7.79, 9.075], [-3.952, 4.04, 10.225], [-3.938, 11.678, 10.277], [-0.006, 7.905, 10.474], [-3.918, 7.788, 10.492], [0.022, 3.87, 10.511], [-4.04, 2.202, 11.678], [-3.912, 9.803, 11.768], [-3.94, 5.789, 11.874], [0.018, 5.914, 11.838], [0.052, 1.755, 11.793], [-1.995, 10.436, 13.145], [-1.887, 5.445, 13.212], [-5.944, 5.072, 13.256], [1.992, 6.136, 13.236], [2.4, 8.608, 13.39], [-2.513, 2.982, 13.398], [-2.749, 8.076, 14.348], [-0.042, 3.616, 14.351], [-5.246, 7.71, 14.339], [-0.096, 8.501, 14.304], [-3.96, 5.608, 14.527], [-3.969, 10.547, 14.516], [-0.01, 1.965, 15.174], [-0.135, 6.841, 15.081], [-1.52, 9.063, 15.241], [-3.985, 3.93, 15.278], [-6.666, 3.656, 15.367], [1.246, 4.537, 15.269], [-1.476, 4.188, 15.336], [-2.677, 6.506, 15.33], [-4.13, 8.896, 15.289], [-5.336, 6.26, 15.413], [-2.748, 1.557, 15.376], [2.493, 7.238, 15.403], [-4.24, 2.315, 15.859], [-5.293, 4.597, 16.197], [-1.276, 2.357, 16.331], [-0.16, 5.312, 15.989], [-3.974, 7.294, 16.164], [-0.892, 7.153, 16.626], [-2.246, 9.497, 16.745], [-0.863, 0.688, 17.464], [0.443, 3.236, 17.444], [1.727, 5.881, 17.407], [-2.248, 7.82, 17.478], [-3.5, 5.165, 17.474], [-4.778, 2.565, 17.529], [-4.945, 7.575, 17.59], [-0.992, 5.568, 17.564], [-6.234, 4.943, 17.618], [-2.306, 2.996, 17.626], [-3.651, 10.188, 17.559], [0.374, 8.162, 17.533], [-0.745, 3.93, 18.548], [-4.655, 5.942, 18.57], [-2.148, 0.972, 18.631], [-5.936, 3.304, 18.613], [0.569, 6.423, 18.609], [-3.467, 8.523, 18.497], [0.854, 4.617, 19.64], [-3.087, 6.557, 19.644], [-0.434, 2.005, 19.692], [-4.374, 3.929, 19.688], [2.163, 7.224, 19.653], [-1.769, 9.174, 19.664], [-5.84, 6.3, 19.828], [-1.898, 4.366, 19.801], [-7.141, 3.687, 19.84], [-3.189, 1.753, 19.822], [-4.553, 8.926, 19.8], [-0.606, 6.987, 19.787], [-1.611, 2.45, 20.924], [-5.573, 4.567, 20.842], [0.988, 7.855, 20.807], [-2.97, 9.752, 20.83], [-0.312, 5.221, 20.805], [-4.264, 7.218, 20.801], [-0.051, 3.37, 21.911], [-3.98, 5.348, 21.866], [-1.352, 0.761, 21.9], [-5.272, 2.726, 21.918], [1.247, 6.009, 21.848], [-2.673, 7.978, 21.83], [-6.74, 5.083, 22.088], [-2.81, 3.119, 22.024], [-4.139, 10.327, 22.026], [-0.197, 8.37, 22.011], [-5.455, 7.697, 22.028], [-1.498, 5.77, 21.973], [-2.458, 1.355, 23.122], [-6.417, 3.311, 23.138], [0.034, 6.292, 23.062], [-3.811, 8.668, 22.984], [-1.426, 4.122, 22.723], [-5.182, 5.833, 23.088]]}}], "notes_on_the_results": {"notes": ["the relaxation of cell 3 stopped before it had settled, so those values aren't a fully relaxed interface's", "in 2 of its 3 cells the two crystals have mixed, so the interface isn't abrupt: the barrier there is that of the mixed layer found, and not of the contact's own crystal and face, and the interface energy includes the heat of that reaction, as far as this thin cell and short search let it go", "the search could add or remove atoms at the chemical potentials given, as if from a reservoir, and the interface energy includes what that gained; had the two crystals been their only source, with pure elements left over, the same cells would give 0.86 J/m², or less if those elements reacted in turn"]}, "run_times": ["structure search with the learned potential PET-MAD, 5 runs (130 to 253 atoms): 618 to 1,177 s each on 16 vCPUs (AMD EPYC).", "r²SCAN relaxation in our DFT code, 3 runs (199 to 220 atoms): 290 to 964 s each on 16 vCPUs (AMD EPYC).", "r²SCAN single point in our DFT code (220 atoms): 638 s on 60 vCPUs (Intel Xeon).", "r²SCAN single point in our DFT code, 2 runs (199 atoms): 261 to 276 s each on 60 vCPUs (Intel Xeon)."]}